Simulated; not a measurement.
{"property": "core-level binding energies and their shifts (XPS)", "surface": "α-cristobalite SiO₂(101) with 4.9 single silanols per nm²", "species": "HfCp2Me2 (bis(cyclopentadienyl)dimethylhafnium), adsorbed whole. No atom of it is within bonding distance of the surface, and it has no ordinary hydrogen bond.", "structure_from": "r²SCAN+rVV10 in our DFT code relaxed it, after a search with a learned potential. It's the lowest structure found in which the adsorbate stays whole, and its reactions, which may lead lower, weren't searched for. In that functional it lies at -0.86 eV from the clean slab and the free adsorbate.", "series": ["Core levels after adsorption of compounds of Hf on α-cristobalite SiO₂(101) with 4.9 single silanols per nm², changing the ligands", "Core levels after adsorption of the compounds MCp2Me2 on α-cristobalite SiO₂(101) with 4.9 single silanols per nm², changing the central atom M", "Core levels after adsorption of HfCp2Me2 on hydroxylated crystalline oxides, changing the oxide", "Core levels after adsorption of HfCp2Me2 on the metals, nitrides and oxides that meet in selective deposition, changing the surface"], "slab": "The slab was cut from the bulk crystal, with two sheets of tetrahedra. Its lowest layers are held at the bulk's places, and their cut bonds are capped with H. Its top was annealed with the learned potential PET-MAD-S 1.6, and r²SCAN+rVV10 then chose among several forms. Here its cell has 64 O, 32 Si, 32 H, Hf and 12 C in all, on 1.63 nm², which makes 0.61 of the added species per nm².", "definition": "A binding energy is the energy that takes one electron out of that atom's core shell, with the other electrons relaxed and the nuclei held, as in the main line of an X-ray photoelectron spectrum (XPS). It counts from the clean face's vacuum level, with the substrate's own lines held where they are on the clean face, as spectra are aligned in practice. A measured spectrum counts from the sample's Fermi level, and so lies several eV lower, so it's the distances between the lines here, the substrate's included, that compare with one. A shift is this line less the other, so that a positive one is a higher binding energy. Its initial-state part is the change in the depth of the shell's Kohn–Sham level without a hole, and its final-state part is the rest, which is negative where the hole is better screened. Satellites, multiplets and vibrations are left out.", "method": "Plane-wave PAW DFT in VASP 6.6.1, in r²SCAN, HSE06 and PBEsol, all on that one structure, with a cutoff of 450 eV, real-space projectors, Gaussian smearing of 0.05 eV, the Γ point, and the Coulomb kernel cut off across the vacuum. The PAW files are O, Si_GW, H, Hf_sv_GW and C. Each energy is the difference of two self-consistent total energies, with and without the hole (ΔSCF). The hole is spherical and has no spin, and the rest of the core is frozen. The runs have no spin. The electron leaves the slab. Our own classical correction turns the thin slab, with a hole in every cell, into a thick solid with one hole. It treats the hole as a charge in a layered dielectric (after Komsa and Pasquarello, Phys. Rev. Lett. 110, 095505, 2013), whose permittivity is the slab's own answer to a field in r²SCAN. With a hole the bands' fillings are held, with few or no empty bands, so VASP's warnings of too few bands and of their order are expected. The energy is minimised until a step gains under 3 meV, or for at most 16 steps (twice, if those still gain over 30), in PBEsol from the ground state's orbitals, and then in each other functional from the last one's. That aims at the state which grows out of the ground state, though where the hole pulls an empty level down, electrons can drift into it. Charges are Bader's, from critic2, and count the hole's own. They're only a rough guide to a shift, since a hole makes its atom's basin swell, and the border between two atoms of one element moves easily. So a species' gain of Bader electrons overstates what the hole draws from the slab, most of all where its atom is bonded to the surface. A bond here is a distance within about 0.4 Å of the sum of two covalent radii.", "scale": "The calculation gives only differences, so each functional is made to match one measured line of each element, which no shift depends on: Hf 4f7/2 at 14.2 eV from the Fermi level in hafnium (as given by the X-Ray Data Booklet), with HSE06 made to match r²SCAN on HfCl4 gas instead; C 1s at 290.84 eV in CH4 gas (as given by Wang and Chong, 2025); O 1s at 539.9 eV in H2O gas (as given by Ozaki et al., 2016); Si 2p3/2 at 107.1 eV in SiH4 gas (our estimate from the 107.3 eV that Ozaki et al., 2016 give for Si 2p, which we take for the doublet's centre). ", "known_errors": "Our lab check was on OH, water and small molecules on oxides, half of them on TiO₂. r²SCAN missed 14 measured shifts between two lines of one element in one sample by 0.30 eV on average, or 11% of their mean size (HSE06 by 0.31 eV and PBEsol by 0.29 eV), and by 1.1 at most, and had the right sign in 14 of the 14 of 0.2 eV or more. It missed 4 distances between lines of unlike elements by 0.34 eV on average, or 0.16% (HSE06 by 0.26 eV and PBEsol by 0.53 eV), and by 0.5 at most. That met our own marks. It had no case like this one, with such a species on this sort of substrate, so these values' errors may be larger. A transition metal's own line in a compound is less sure: r²SCAN missed 6 measured shifts of Ti, Cr, Fe and Co between gases by 0.45 eV on average, or 18% (HSE06 by 0.30 eV). The scale of Hf is set in a metallic crystal, and carries over to other materials less well. On such scales r²SCAN's binding energies of gases were off from measurements by -0.1 to +0.1 eV for Sn, -1.2 to -0.3 eV for Ti, -1.1 to -0.3 eV for Cr, +0.3 to +0.4 eV for Fe and +0.2 to +0.9 eV for Co (at most 0.3%), and no other element was tested. A distance between such a line and another element's has that error too, and shifts between like compounds should be surer. On the molecules by which we chose the PAW files, r²SCAN's shifts differed on average from those of all-electron PySCF, whose whole core relaxes, by 0.04 eV for Hf (2%; 3 molecules; 0.25 eV in the final-state part alone), 0.05 eV for C (1%; 10 molecules; 0.03 eV in the final-state part alone), 0.03 eV for O (2%; 8 molecules; 0.05 eV in the final-state part alone) and 0.18 eV for Si (7%; 6 molecules; 0.11 eV in the final-state part alone). In tests on a few insulators and semiconductors, a line moved by 0.03 eV on average and 0.16 at most with the holes twice as far apart, at the same coverage (21 holes, in PBEsol); by 0.03 eV on average and 0.10 at most with a thicker slab (9 holes, in PBEsol); by 0.01 eV on average and 0.08 at most with a finer k-mesh (15 holes, in PBEsol); by 0.03 eV on average and 0.13 at most with a cutoff of 600 eV and exact projectors (9 holes, in r²SCAN). Between our thin slabs of one compound, the distance of the substrate's own lines from each other varies by up to about 0.4 eV (0.7 in SrTiO₃). No shift of a surface species from a free molecule was checked against measurements, and such a one also has the error of the face's vacuum level. The lines are for this coverage, and include the field of the species in the other cells. In three PBEsol tests outside metals, a quarter of the coverage moved a line by 0.14 to 0.37 eV, or 14 to 27% of the species' change to the vacuum level. A line also depends on its structure: bonds 0.02 Å shorter moved one molecule's Hf 4f by 0.22 eV.", "substrate": {"about": "Its own lines are of a hole on one atom near the clean slab's middle, which is only 4 Å under its outermost atoms, moved by their initial-state shifts to the mean of that element's atoms there.", "binding_energy_eV": {"Si 2p3/2": {"r²SCAN": 108.64, "HSE06": 108.69, "PBEsol": 108.4}, "O 1s": {"r²SCAN": 537.97, "HSE06": 537.95, "PBEsol": 537.94}}, "electronic_permittivity_in_the_slab's_middle_in_r²SCAN": 2.2, "change_of_the_vacuum_level_from_the_clean_face's_in_r²SCAN_eV": -0.04}, "lines": [{"line": "Hf 4f7/2", "atom": "Hf1", "which_is": "Hf in HfCp2Me2 (which has no bond to the surface), bonded to 12 C", "atoms_like_it_with_itself": 1, "bond_lengths_ang": {"C": "2.24 to 2.55"}, "height_over_the_clean_face's_outermost_heavy_atom_ang": 3.0, "binding_energy_eV": {"r²SCAN": 20.74, "HSE06": 20.56, "PBEsol": 20.55}, "shifts": [{"from": "free HfCp2Me2's Hf bonded to 12 C", "eV": {"r²SCAN": -0.22, "HSE06": -0.23, "PBEsol": -0.25}, "initial-state_part_in_r²SCAN_eV": 0.33, "final-state_part_in_r²SCAN_eV": -0.55}], "in_r²SCAN": {"bader_charge_without_and_with_the_hole_e": [2.12, 1.99], "species'_gain_of_bader_electrons_with_the_hole": 0.05, "correction_for_the_hole's_images_already_included_eV": 2.35}}, {"line": "C 1s", "atom": "C2", "which_is": "C in HfCp2Me2 (which has no bond to the surface), bonded to H, 2 C and Hf", "atoms_like_it_with_itself": 10, "bond_lengths_ang": {"H": [1.08], "C": [1.41, 1.41], "Hf": [2.52]}, "height_over_the_clean_face's_outermost_heavy_atom_ang": 1.5, "binding_energy_eV": {"r²SCAN": 289.77, "HSE06": 289.83, "PBEsol": 289.82}, "shifts": [{"from": "free HfCp2Me2's C bonded to H, 2 C and Hf", "eV": {"r²SCAN": -0.37, "HSE06": -0.39, "PBEsol": -0.41}, "initial-state_part_in_r²SCAN_eV": 0.27, "final-state_part_in_r²SCAN_eV": -0.64}], "in_r²SCAN": {"bader_charge_without_and_with_the_hole_e": [-0.14, -1.27], "species'_gain_of_bader_electrons_with_the_hole": 0.05, "range_of_the_like_atoms'_initial-state_shifts_from_this_one_eV": [-0.03, 0.09], "correction_for_the_hole's_images_already_included_eV": 2.29}}, {"line": "C 1s", "atom": "C3", "which_is": "C in HfCp2Me2 (which has no bond to the surface), bonded to 3 H and Hf", "atoms_like_it_with_itself": 2, "bond_lengths_ang": {"H": [1.09, 1.1, 1.1], "Hf": [2.24]}, "height_over_the_clean_face's_outermost_heavy_atom_ang": 5.2, "binding_energy_eV": {"r²SCAN": 288.17, "HSE06": 288.18, "PBEsol": 288.28}, "shifts": [{"from": "free HfCp2Me2's C bonded to 3 H and Hf", "eV": {"r²SCAN": -0.26, "HSE06": -0.27, "PBEsol": -0.28}, "initial-state_part_in_r²SCAN_eV": 0.24, "final-state_part_in_r²SCAN_eV": -0.5}], "in_r²SCAN": {"bader_charge_without_and_with_the_hole_e": [-0.47, -1.21], "species'_gain_of_bader_electrons_with_the_hole": 0.04, "correction_for_the_hole's_images_already_included_eV": 2.47}}], "agreement_of_the_functionals": {"shifts_whose_sign_they_agree_on": 3, "shifts_whose_sign_they_disagree_on": 0, "their_mean_span": "0.03 eV, or 10% of the shifts' mean size"}, "structure": {"about": "In Å, with z along the outward normal. The atoms with lines are numbered, and the rest of the species and the slab's nearest atoms follow.", "cell_ang": [[12.857, 0.0, 0.0], [-2.052, 12.692, 0.0], [0.0, 0.0, 24.0]], "atoms": ["Hf1 0.00 0.00 0.00", "C2 -1.70 1.11 -1.50", "C3 -0.43 -0.48 2.14", "C 1.65 -1.90 0.33", "C 1.27 -1.90 -1.03", "C 1.76 -0.70 -1.61", "C 2.45 0.03 -0.60", "C 2.37 -0.71 0.60", "H 1.41 -2.66 1.06", "H 0.70 -2.66 -1.54", "H 1.61 -0.37 -2.62", "H 2.92 0.99 -0.72", "H 2.77 -0.41 1.56", "C -1.42 -0.17 -2.03", "C -1.91 -1.14 -1.12", "C -2.49 -0.45 -0.03", "C -2.35 0.94 -0.26", "H -1.42 2.05 -1.95", "H -0.94 -0.38 -2.97", "H -1.85 -2.21 -1.24", "H -2.94 -0.90 0.85", "H -2.66 1.73 0.40", "C 0.56 2.15 0.32", "H 1.40 2.24 1.00", "H -0.28 2.71 0.74", "H 0.84 2.65 -0.61", "H -0.78 -1.51 2.31", "H -1.21 0.18 2.53", "H 0.46 -0.35 2.76", "H -3.91 -0.62 -2.35", "O 1.57 0.17 -4.98", "H 3.92 -1.16 -2.64", "O -0.95 -3.82 -2.94", "O 0.38 -2.12 -4.36", "O -0.80 1.22 -5.08", "H 1.91 2.24 -3.07", "H 4.56 1.58 -2.86", "O 0.99 2.22 -3.38", "Si 1.41 -1.39 -5.36", "O -2.21 -2.32 -4.77", "H -1.45 -4.64 -2.85", "O 4.46 -0.85 -3.38", "O 4.15 2.45 -3.01", "H 0.80 4.84 -2.75", "Si 0.75 1.57 -4.86", "O -3.32 1.07 -4.37", "Si -0.87 -3.15 -4.41", "O 2.87 -2.06 -5.20", "O -4.67 -0.71 -2.95", "O -2.16 3.41 -4.94", "Si -2.28 1.84 -5.32"]}, "run_times": ["the ground state of a slab in VASP, in PBEsol and then r²SCAN and then HSE06, with its answer to a field (141 atoms): 2,314 s on 16 vCPUs (AMD EPYC).", "a core hole of a slab in VASP, in PBEsol and then r²SCAN and then HSE06, 3 runs (141 atoms): 965 to 1,553 s each on 16 vCPUs (AMD EPYC)."]}